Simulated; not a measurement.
{"formula": "Pt2Cu2P", "space_group": "Ccc2", "property": "Bader charges", "method": {"name": "r²SCAN, with Bader's analysis of the density", "program": "our DFT code", "known_error": "In our tests on over 100 crystals, our DFT code's and VASP's mean charges of an element differed by 0.01 e in the median, and by about 0.3 e at most, in perchlorates, where our DFT code's match a calculation with all the electrons."}, "notes": ["A Bader charge is not an oxidation state: in a salt it's usually smaller, and in an alloy it also counts how the atoms share the space.", "Our own script averages the atoms' charges, and gives any maximum of the density on a bond between two like atoms of a non-metal or metalloid to those atoms.", "Electrons between the atoms, as in an electride, count as an atom's unless the density has a maximum there.", "The values leave out spin–orbit coupling."], "values": {"mean_charges_e": {"Pt": -0.37, "Cu": 0.4, "P": -0.07}, "mean_basin_volumes_Å3": {"Pt": 17.7, "Cu": 10.9, "P": 11.9}}, "structure": {"cell": {"a": 7.06, "b": 7.116, "c": 5.496}, "sites": [["Pt", "8d", 0.2069, 0.0503, 0], ["Cu", "8d", 0.0471, 0.3008, 0.3232], ["P", "4c", 0.25, 0.25, 0.6595]], "relaxed_in": "r²SCAN", "starting_structure": "a calculated one from the Alexandria database"}, "ground_state": {"method": "r²SCAN", "program": "our DFT code", "energy_above_hull_meV_per_atom": 97, "magnetic_order": "none"}, "run_times": {"this_property": ["Our DFT code, r²SCAN single point with Bader charges (10 atoms, 600 k-points): 2.1 min on 4 vCPUs (Intel Xeon)."]}}